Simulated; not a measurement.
{"formula": "Y2NpO6", "space_group": "P4_2/mnm", "property": "orbital make-up of the electronic states", "method": {"name": "r²SCAN+U (U = 1 eV on Np), with Löwdin's projections of the states", "program": "dft", "known_error": "We haven't tested it with a U on an f shell, and without a U another choice of orbitals often changes a share by 10 to 60% of itself, and typically moves a centre by 0.1 eV, or by 0.3 for an early metal's d and 0.7 for a metal's p."}, "notes": ["The DFT code projects the states on free atoms' orbitals, made orthogonal by Löwdin's method, and our own script averages over energy, so counts and shares are approximate.", "A shell's centre is the mean energy of the middle 80% of its filled states, over all its element's atoms, and its marks are the means around their 10% and 90% points. Its count includes its share of the bonds, so a formally empty shell has one too.", "What a shell has below the lowest energy that is counted, as in the 2s bands of N, O and F, is left out, so its count can be short.", "Energies are from the valence-band top, and states are counted down to −12 eV. A shell may have gaps between its marks, so its centre is a mean and needn't be a level. Weight in a distant band can pull a mark far out, and the centre too.", "The U lowers the filled states of the shell that it acts on and raises the empty ones, so these figures depend on its size.", "In reality the 5f states of Np are much changed by spin–orbit coupling and by correlation, which are left out, so their figures are only a rough guide.", "The shares of the highest filled and the lowest empty state are means over any states that are degenerate with them. Those within 0.3 eV can differ, since a flatter band nearby can outweigh that state.", "The rest of the states lies in shells that aren't named, such as most elements' outer s, or in no orbital, as between the atoms. Most metals' empty p shells aren't projected on, so their neighbours' counts and shares take in part of that weight.", "The d shells of Y and Np are wide enough to take in part of the neighbours' states, so their weight in the filled states can be too high.", "The remaining notes are on the crystal's structure and ground state.", "The ground state's moments on neptunium are the spins alone, without the orbital moments that spin–orbit coupling brings. The real moments on neptunium, and their order, may be quite different, or they may vanish.", "With spin–orbit coupling a gap in r²SCAN+U is usually too narrow, so it needn't be nearer the real one than the gap without.", "r²SCAN+U can choose the wrong magnetic order, or give one to a crystal that really has none."], "caution": "The crystal's structure or ground state is in some doubt; see the notes after the results.", "values": {"filled_shells": {"Y 4d": {"electrons_per_atom": 1.1, "centre_eV": -2.37, "lower_mark_eV": -3.5, "upper_mark_eV": -0.9}, "Np 6d": {"electrons_per_atom": 1.6, "centre_eV": -3.03, "lower_mark_eV": -3.6, "upper_mark_eV": -1.9}, "Np 5f": {"electrons_per_atom": 3.5, "centre_eV": -1.3, "lower_mark_eV": -2.6, "upper_mark_eV": -0.1}, "O 2p": {"electrons_per_atom": 4.7, "centre_eV": -1.84, "lower_mark_eV": -3.3, "upper_mark_eV": -0.5}}, "shares_within_0.3_eV_of_the_valence_band_top_percent": {"O 2p": 54, "Np 5f": 42, "Y 4d": 1, "the rest": 3}, "shares_within_0.3_eV_of_the_conduction_band_bottom_percent": {"Np 5f": 84, "O 2p": 12, "Y 4d": 3, "the rest": 2}, "shares_of_the_highest_filled_state_percent": {"O 2p": 68, "Np 5f": 29, "the rest": 2}, "shares_of_the_lowest_empty_state_percent": {"Np 5f": 89, "Y 4d": 6, "O 2p": 4, "the rest": 1}}, "structure": {"cell": {"a": 5.046, "c": 10.356}, "sites": [["Y", "4e", 0, 0, 0.3339], ["Np", "2a", 0, 0, 0], ["O", "4f", 0.2908, 0.2908, 0], ["O", "8j", 0.3148, 0.3148, 0.3455]], "relaxed_in": "r²SCAN+U (U = 1 eV on Np)", "starting_structure": "a calculated one from the Alexandria database"}, "ground_state": {"method": "r²SCAN+U", "program": "dft", "energy_above_hull_meV_per_atom": 6, "magnetic_order": "antiferromagnetic", "kind_of_order_is_decided_in_this_method": false}, "notes_on_the_results": {"notes": ["The remaining notes are on the crystal's structure and ground state.", "The magnetic order is undecided, since the lowest states are too close to rank with confidence.", "The gap depends on the order: in r²SCAN+U and on the same k-points, another state, with a net moment of 1.0 μB per formula unit, has a gap that is 0.09 eV narrower.", "The electrons with a U may settle in several states, and this is the lowest that a search found in this cell.", "The ground state's band edges weren't searched for again with spin–orbit coupling, so its gap with that may be too wide."]}, "run_times": {"this_property": ["r²SCAN+U single point with density of states (36 atoms, 45 k-points, 396-point k-mesh for the density of states, spin-polarised): 14 min on 16 vCPUs (Intel Xeon)."]}}